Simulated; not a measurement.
{"formula": "Ba4P", "space_group": "Fdd2", "property": "magnetic ground state among collinear orders", "method": {"name": "r²SCAN+rVV10", "program": "dft", "known_error": "On metals with no moment on V to Ni or in an f shell in our tests, it told rightly whether a magnet has a net moment or is an antiferromagnet in 4 of 7, gave moments to 7 of 18 that have no magnetic order, and made weak magnets' moments several times too large. Its competing phases and elements may have used one too. Put on one zero, their energies agreed within 0.13 meV per atom in nine of ten, but about one magnetic run in fifty ended in another state."}, "notes": ["The moments are spins alone, and a site's is that within a sphere whose radius is about 0.4 of its atom's shortest bond.", "A label such as Ba1 counts that element's sites, in the structure's order."], "caution": "Some of these results are doubtful; see the notes after them.", "values": {"magnetic_order": "ferromagnetic", "kind_of_order_is_decided_in_this_method": false, "net_moment_μB_per_formula_unit": 0.92, "magnetisation_T": 0.04, "site_moments_μB": {"Ba1": 0.05}, "list_of_orders": [{"order": "parallel spins", "energy_meV_per_magnetic_atom": 0}, {"order": "no moments", "energy_meV_per_magnetic_atom": 89}]}, "structure": {"cell": {"a": 15.191, "b": 15.409, "c": 9.171}, "sites": [["Ba", "16b", 0.1228, 0.0892, 0], ["Ba", "16b", 0.1184, 0.0882, 0.4862], ["P", "8a", 0, 0, 0.2279]], "relaxed_in": "r²SCAN+rVV10", "starting_structure": "a calculated one from the Alexandria database"}, "ground_state": {"method": "r²SCAN+rVV10", "program": "dft", "energy_above_hull_meV_per_atom": 43}, "notes_on_the_results": {"notes": ["A rougher run with slight opposed spins ended close enough in energy to parallel spins that those may not be the lowest, so the kind of order isn't decided.", "By their coarse meshes of k-points, the list's energies can be several meV off.", "The polarisation is averaged over about 0.1 eV, and is negative since it favours the minority spin.", "DFT often gives a metal weak moments that the real one lacks, so this one's may not be real.", "This is the lowest state found from seven collinear starts. The list's distances and energies, per magnetic atom, are from rougher runs with fewer k-points, on the structure relaxed from parallel spins. With the two compared states relaxed and with the full k-points, the best other state lies 77 meV per magnetic atom higher. Most of the moment lies outside the spheres of the atoms that count as magnetic, so these energies aren't couplings between those atoms' spins. One rougher run, whose opposed spins are slight within the atomic spheres, ended 38 meV per magnetic atom above parallel spins, and isn't counted among the other states. So parallel spins may lead by less or not at all. The atoms that count as magnetic here are half of the Ba and all of the P.", "The minority spin has a gap of 0.11 eV, with the Fermi level within 0.05 eV of its upper edge."]}}